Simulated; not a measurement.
{"step": "NH2N* → NH2* + N*", "face": "Ir(211)", "about": "Part of a network of reactions for the thermal atomic layer deposition of Ir on itself. The slab was cut from the crystal at rev-vdW-DF2's lattice (a = 3.859 Å), and is 8.5 Å thick, with its lowest 50% of atoms held. It has (111) terraces three atoms wide, between (100) steps. In rev-vdW-DF2's tests of this slab with Cl, CO and an adatom, a finer k-mesh than the energies' moved an energy of adsorption by up to 0.008 eV (0.4%), a wider cell (where the site was the same) by 0.009 eV (0.5%), and more held layers by 0.02 eV (1.2%), where the percentages are of those energies' mean size.", "method": "Plane-wave PAW DFT in our DFT code. rev-vdW-DF2 made the structures and vibrations, from starts that learned potentials proposed, and r²SCAN+rVV10, optB88-vdW and RPBE are single points on those structures. optB88-vdW is close kin to rev-vdW-DF2, so their agreement shows little, and RPBE has no dispersion, so it binds large fragments too weakly. A star marks what is adsorbed. Each fragment is alone in its cell on a clean face, where a film that grows is crowded and rough. Energies are electronic, with no zero-point energy unless they say so. The slab is Ir72, with its lowest 36 atoms held, in a cell of 1.09 nm² by 25 Å, with a dipole correction. Its k-mesh is 2×2 shifted for structures and 3×3 shifted for energies, which are extrapolated from a Gaussian smearing of 0.2 eV. Each energy had a search for lower electronic states. rev-vdW-DF2's also tested for a magnet, and the other methods have spin only where it found one. Wavenumbers are with the slab held still, so by the reduced mass the stretch of a bond to one of its atoms is too low, by up to about half where that atom is much the lighter. Reactants and products are each at their lowest found, and apart, from runs that aren't among those timed here. Atoms count as bonded within 1.22 times the sum of their covalent radii plus 0.1 Å, and hollows of different stacking aren't told apart.", "search": "The learned potential PET-MAD began 18 scans and 40 guesses with the bonds half made, and refined the lowest, which it also tried at 24 other places. Another learned potential climbed from 32 copies of the lowest tops. DFT tried 2 of the lowest paths, and a lower one may exist. Moves between sites and conformers are taken to be faster than the step. One calculator jumped between all these structures, which is the likely cause of any warning on its trajectory's energy.", "known_errors": ["Against 15 barriers of small molecules on Ru, Rh, Ir and NiAl, derived from measurements (three are those of functionals that match molecular beams, one of them RPBE), the mean absolute error was 0.41 eV (46% of the mean size) in rev-vdW-DF2, 0.50 (55%) in r²SCAN+rVV10, 0.35 (39%) in optB88-vdW and 0.16 (18%) in RPBE. On average rev-vdW-DF2 put the 7 from the gas 0.56 eV (77%) too low, the 5 splittings on the surface 0.29 eV (31%) too low and the 3 recombinations 0.28 eV (22%) too high. In rev-vdW-DF2, 29 differences between them of over 0.2 eV (0.87 on average) were 58% off, and 86% had the right sign. So rev-vdW-DF2 missed our pass mark (0.2 eV and 25%, with differences under 50% off and 85% right in sign). RPBE met it. Trends between faces are barely tested. No measured case had a halogen, a precursor or a large ligand, or was on Mo or a silicide.", "A random 162 steps were searched again on PET-MAD alone, about three times as hard and from another seed. In rev-vdW-DF2 its top was over 0.1 eV lower (about 14% of a typical barrier) in 24, and that much higher in 11. Only 10 of the lower ones were converged saddles that lead to the products, and those were at most 0.5 eV lower.", "As a test of the program alone, VASP made r²SCAN+rVV10 single points on the same structures for 1099 steps of smaller fragments without spin. Its barriers differed from our DFT code's by a mean 0.004 eV (0.6% of their mean size), and by at most 0.03."], "outcome": "The top is a saddle that was converged on DFT's forces, with a negative curvature along its mode. DFT relaxations from its two sides gave the structures before and after it. Those could stop at 0.05 eV/Å, so either may be a shelf and no true minimum.", "top_above_the_reactants_eV": {"rev-vdW-DF2": 0.59, "r²SCAN+rVV10": 0.62, "optB88-vdW": 0.57, "RPBE": 0.7, "range": "0.13 eV, 21% of their mean size (0.05 eV without RPBE)"}, "reaction_energy_eV": {"rev-vdW-DF2": -1.56, "r²SCAN+rVV10": -1.74, "optB88-vdW": -1.58, "RPBE": -1.53, "range": "0.21 eV, 13% of their mean size (0.18 eV without RPBE)", "signs": "agree"}, "rates": {"about": "By transition-state theory, at kT/h over the highest in free energy of the top and the two sides, with no tunnelling, diffusion or count of equivalent paths. Where two fragments meet, a constant is per site, and is to be multiplied by both coverages. The adsorbate's atoms vibrate harmonically on a rigid slab, with imaginary modes and those under 50 cm⁻¹ raised to that, which understates the entropy of what is loosely bound.", "°C": [200, 300, 400], "forward": {"rev-vdW-DF2_zero_point_change_to_the_top_eV": -0.06, "rev-vdW-DF2_prefactor_over_the_top_at_300_°C_per_s": "1.4e+12", "log10_rate_constant_per_s": {"rev-vdW-DF2": [6.4, 7.5, 8.2], "r²SCAN+rVV10": [6.1, 7.2, 7.9], "optB88-vdW": [6.7, 7.7, 8.4], "RPBE": [5.2, 6.5, 7.3], "range": [1.5, 1.2, 1.1], "range_without_RPBE": [0.6, 0.5, 0.5]}}, "backward": {"rev-vdW-DF2_zero_point_change_to_the_top_eV": -0.04, "rev-vdW-DF2_prefactor_over_the_top_at_300_°C_per_s": "4.2e+12", "log10_rate_constant_per_s": {"rev-vdW-DF2": [-10.0, -6.0, -3.2], "r²SCAN+rVV10": [-12.2, -7.8, -4.8], "optB88-vdW": [-9.9, -5.9, -3.1], "RPBE": [-10.8, -6.7, -3.8], "range": [2.3, 1.9, 1.7], "range_without_RPBE": [2.3, 1.9, 1.7]}}}, "in_rev-vdW-DF2": {"apart": {"NH2N*": "N to 2 Ir", "NH2*": "N to 2 Ir", "N*": "N to 2 Ir"}, "along_the_path": {"before": {"eV_against_the_top_on_the_structures_mesh": -0.39, "parting_N1–N2_Å": 1.46, "bonded": "N to 2 Ir; N to 1 Ir"}, "top": {"eV_against_the_top_on_the_structures_mesh": 0.0, "parting_N1–N2_Å": 1.97, "bonded": "N to 2 Ir; N to 1 Ir"}, "after": {"eV_against_the_top_on_the_structures_mesh": -0.65, "parting_N1–N2_Å": 3.25, "bonded": "N to 2 Ir; N to 1 Ir"}}, "at_the_top": {"bonds_to_the_slab_Å": {"N1–Ir(s)": [1.92, 1.92], "N2–Ir(s)": [2.02]}, "own_bonds_Å": {"N2–H3": 1.02, "N2–H4": 1.02}, "bader_charge_e": -0.61, "bader_charges_e": {"N1": -0.58, "N2": -0.82, "H3": 0.39, "H4": 0.39}, "work_function_eV": {"clean": 5.53, "with_it": 5.23}, "d_band_centre_of_the_bonded_atoms_when_clean_eV": -2.03, "largest_move_of_a_slab_atom_Å": 0.12, "wavenumbers_cm-1": "357i 204 243 404 489 562 595 699 759 1464 3339 3467", "structure_Å": "N1 0.00 0.00 1.39; N2 -1.25 -1.53 1.38; H3 -2.08 -1.20 1.87; H4 -0.76 -2.28 1.87; Ir(s) -0.86 1.13 0.10; Ir(s) 1.28 -0.61 0.10; Ir(s) -1.22 -1.50 -0.65"}}, "run_times": ["a search for a fragment's poses with the learned potential PET-MAD (76 atoms): 153 s on 16 vCPUs (AMD EPYC).", "a search for a step's saddles with the learned potential PET-MAD (76 atoms): 780 s on 16 vCPUs (Intel Xeon).", "rev-vdW-DF2 search for a saddle and its ends in our DFT code, with the learned potential PET-MAD choosing the steps (76 atoms): 1,753 s on 16 vCPUs (Intel Xeon).", "rev-vdW-DF2 relaxation of a slab in our DFT code (72 atoms): 37 s on 16 vCPUs (AMD EPYC).", "rev-vdW-DF2 single point on a slab in our DFT code, with a search for lower electronic states, 3 runs (72 to 76 atoms): 23 to 972 s each on 16 vCPUs (AMD EPYC, Intel Xeon).", "r²SCAN+rVV10 single point on a slab in our DFT code, with a search for lower electronic states, 2 runs (72 to 76 atoms): 120 to 226 s each on 16 vCPUs (AMD EPYC, Intel Xeon).", "optB88-vdW single point on a slab in our DFT code, with a search for lower electronic states, 2 runs (72 to 76 atoms): 48 to 59 s each on 16 vCPUs (AMD EPYC).", "RPBE single point on a slab in our DFT code, with a search for lower electronic states, 2 runs (72 to 76 atoms): 37 to 79 s each on 16 vCPUs (AMD EPYC, Intel Xeon).", "searches for saddles and their ends with a learned potential, and not DFT (76 atoms): 20 s on one shared H100.", "rev-vdW-DF2 force constants of an adsorbate by finite differences in our DFT code (76 atoms): 1,267 s on 16 vCPUs (Intel Xeon)."]}